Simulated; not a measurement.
{"formula": "Nb3Sn", "space_group": "Pm-3n", "property": "relaxed structure and ground state", "method": {"name": "PBE0", "program": "dft", "in_general": "The crystal is relaxed with density functional theory in a plane-wave PAW code, using PBE0, a hybrid functional with a quarter of exact exchange, with spin. DFT starts from a learned potential's guess (PET-MAD or PET-OMat) where that lies near the starting structure, and from the starting structure too where the guess goes far. A few collinear magnetic orders are tried wherever a moment survives, and the relaxation keeps the starting symmetry unless such an order lowers it. All this is at 0 K, for perfectly ordered crystals, without zero-point energy, spin–orbit coupling, a Hubbard U or long-range dispersion forces. Here r²SCAN relaxes each crystal first and searches its magnetic orders. PBE0 then relaxes it again on a coarser k-mesh, and its energy is corrected to the usual mesh by the change that r²SCAN shows between the two. In HSE06, where we tested it, that leaves an error of about 2 meV per atom in an insulator, and up to 20 in a metal. Where both functionals give a crystal no moments and a gap of over 0.15 eV, and r²SCAN shows that the coarser mesh displaces its structure, that is corrected in the same way."}, "notes": ["PBE0 began from r²SCAN's result, and ran on a coarser k-mesh. Its energy is corrected to the usual mesh by the change that r²SCAN shows between the two, which in a metal leaves it uncertain by 5 to 20 meV per atom."], "values": {"volume_Å3_per_atom": 18.4, "density_g_per_cm3": 8.97, "formation_energy_eV_per_atom": -0.279, "band_gap_eV": 0.0, "magnetic_order": "none"}, "structure": {"cell": {"a": 5.28}, "sites": [["Nb", "6c", 0.25, 0, 0.5], ["Sn", "2a", 0, 0, 0]], "relaxed_in": "PBE0", "starting_structure": "a measured one from the Crystallography Open Database", "before_relaxation": {"space_group": "Pm-3n", "cell": {"a": 5.289}, "sites": [["Nb", "6c", 0.25, 0, 0.5], ["Sn", "2a", 0, 0, 0]]}}, "measured": ["Measured at an unlisted temperature: a = 5.289 Å (Transactions of the Metallurgical Society of AIME 230, 1494, 1964; COD 1523423). The relaxed volume is 0.5% smaller."], "notes_on_the_results": {"notes": ["Relaxed Nb₃Sn: space group Pm-3n, 8 atoms in the primitive cell, 18.40 Å³ per atom, 8.97 g/cm³", "Neighbours: Nb has 10 Nb (2 at 2.64 and 8 at 3.23 Å) and 4 Sn at 2.95 Å. Sn has 12 Nb at 2.95 Å [icosahedron].", "Formation energy: −0.279 eV per atom, from bcc Nb (space group Im-3m) and grey Sn (space group Fd-3m).", "Magnetism: no moments. r²SCAN gives moments, which didn't survive in PBE0. Weak ones can be lost as a run starts, so that isn't certain.", "r²SCAN had relaxed the crystal to 18.65 Å³ per atom.", "Band gap (PBE0): none, so it is a metal."]}, "run_times": {"this_calculation": ["The learned potential PET-MAD, first guess at the structure, which DFT may not use (8 atoms): 15 s on 4 vCPUs (AMD EPYC).", "r²SCAN single point, 11 runs: from 2 s (8 atoms, 256 k-points, light settings) to 70 s (16 atoms, 128 k-points, spin-polarised, light settings) on 4 vCPUs, summing to 4.3 min.", "r²SCAN single point (16 atoms, 128 k-points, spin-polarised, light settings): 11 s on 16 vCPUs (AMD EPYC).", "r²SCAN relaxation (8 atoms, 256 k-points, spin-polarised, 5 steps): 39 s on 4 vCPUs (AMD EPYC).", "PBE0 single point, 3 runs (8 atoms, 5×5×5 k-mesh): from 25 s to 1.9 min (spin-polarised) on 16 vCPUs, summing to 3.1 min.", "PBE0 relaxation (8 atoms, 5×5×5 k-mesh, 5 steps): 72 s on 16 vCPUs (AMD EPYC).", "Together these used 92 vCPU-minutes."]}}